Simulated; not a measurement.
{"formula": "Ag2SeO4", "space_group": "I-42m", "property": "electric field gradients and quadrupole couplings", "method": {"name": "r²SCAN", "program": "dft", "known_error": "In our tests on 74 crystals, 83 quadrupole couplings of various elements lay typically 10% from the measured ones, and within 25% four times in five, though small ones can be far off."}, "notes": ["The gradients are for atoms at rest. Vzz is the tensor's principal value of largest size. A coupling is the size of eQVzz/h, for the isotope's tabulated quadrupole moment Q (Stone, IAEA, INDC(NDS)-0833, 2021).", "The remaining notes are on the crystal's structure and ground state.", "r²SCAN puts Cu's and Ag's filled d levels too high, so such a compound's gap is typically 0.8 to 1.5 eV too narrow, and can close."], "structure": {"cell": {"a": 6.122, "c": 5.948}, "sites": [["Ag", "4d", 0, 0.5, 0.25], ["Se", "2a", 0, 0, 0], ["O", "8i", 0.1587, 0.1587, 0.1558]], "relaxed_in": "r²SCAN", "starting_structure": "a calculated one from the Alexandria database"}, "values": {"sites": {"Ag": {"Vzz_1e21_V_per_m2": 13.2, "asymmetry": 0.0}, "Se": {"Vzz_1e21_V_per_m2": 0.21, "asymmetry": 0.0}, "O": {"Vzz_1e21_V_per_m2": 16.9, "asymmetry": 0.35, "Vzz_axis": "towards a neighbouring Se", "isotope": "17O", "quadrupole_coupling_size_MHz": 10.5, "highest_NQR_line_MHz": 3.07}}}, "ground_state": {"method": "r²SCAN", "program": "dft", "energy_above_hull_meV_per_atom": 29, "magnetic_order": "none"}, "notes_on_the_results": {"notes": ["By Löwdin's projections, O's p orbital along the axis of Vzz holds 1.38 electrons, and the two across it 1.81 each on average. These counts move charge from anions to cations, so they compare only between sites with like neighbours, and to about 0.03 electron. In our tests such counts followed large changes of a gradient, but not always those of about 10%.", "The remaining notes are on the crystal's structure and ground state.", "The crystal lies 29 meV per atom above another structure of this formula, a measured one (COD 7209359) in space group Fddd."]}, "run_times": {"this_property": ["r²SCAN single point with electric field gradients (7 atoms, 7×7×7 k-mesh): 8 s on 4 vCPUs (AMD EPYC).", "r²SCAN single point (7 atoms, 7×7×7 k-mesh): 9 s on 4 vCPUs (AMD EPYC).", "Together these used 68 vCPU-seconds."]}}